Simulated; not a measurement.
{"formula": "FePS", "space_group": "P2_1/c", "property": "relaxed structure and formation energy", "method": {"name": "r²SCAN", "program": "dft", "known_error": "On compounds other than oxides and halides in our tests, it missed measured formation enthalpies by 0.06 eV per atom and volumes by 1.6% on average. Its competing phases and elements may have used any of our builds. Put on one zero, their energies agreed within 0.13 meV per atom in nine of ten, but about one magnetic run in fifty ended in another state."}, "notes": ["A learned potential took the relaxation's first steps, and DFT finished it. No distortion of lower symmetry was looked for, except any that an order of spins or orbitals brings, so the crystal may be unstable against one.", "The hull is built from a list of measured and predicted phases of these elements, in the same method. Most of those were relaxed by a learned potential and then loosely by DFT, which in a few left the potential's cell as it was.", "In our tests the cohesive energies of 22 transition metals missed by 0.4 eV per atom on average, and a compound carries its elements' errors in proportion.", "The relaxed crystal is itself among the listed phases, one from the Materials Project."], "caution": "Some of these results are doubtful; see the notes after them.", "structure": {"cell": {"a": 5.5, "b": 5.489, "c": 5.544, "beta": 111.11}, "sites": [["Fe", "4e", 0.2235, 0.0008, 0.2075], ["P", "4e", 0.3524, 0.6264, 0.1266], ["S", "4e", 0.1596, 0.1255, 0.8162]], "relaxed_in": "r²SCAN", "before_relaxation": {"source": "a calculated one from the Materials Project", "space_group": "P2_1/c", "cell": {"a": 5.49, "b": 5.484, "c": 5.537, "beta": 111.02}, "sites": [["Fe", "4e", 0.2237, 0.0008, 0.2071], ["P", "4e", 0.3523, 0.6263, 0.1261], ["S", "4e", 0.1597, 0.1251, 0.8155]]}}, "values": {"formation_energy_eV_per_atom": -0.46, "energy_above_hull_meV_per_atom": 37, "cohesive_energy_eV_per_atom": 4.13, "band_gap_eV": 0.67, "gap_is_direct": false, "least_direct_gap_eV": 0.94, "density_g_per_cm3": 5.06, "volume_Å3_per_atom": 13.01, "magnetic_order": "none", "dimensions_of_bonding": 3, "is_polar": false, "nearest_neighbours_Å": {"Fe–S": 2.18, "P–S": 2.22}, "neighbours": {"Fe": "3 S (2 at 2.18 and 1 at 2.20 Å), 3 P (1 at 2.27 and 2 at 2.28 Å) and 1 Fe at 2.70 Å [FeS₃P₃ octahedron, angles 78 to 104°]", "P": "1 S at 2.22 Å and 3 Fe (1 at 2.27 and 2 at 2.28 Å)", "S": "3 Fe (2 at 2.18 and 1 at 2.20 Å) and 1 P at 2.22 Å"}, "lowest_mixture_of_other_formulas": [{"formula": "FeP2", "space_group": "Pnnm", "share_of_atoms": 0.5, "formation_energy_eV_per_atom": -0.433, "structure_is_from": "the Materials Project"}, {"formula": "FeS2", "space_group": "Pnnm", "share_of_atoms": 0.5, "formation_energy_eV_per_atom": -0.518, "structure_is_from": "the Materials Project"}], "energy_above_that_mixture_meV_per_atom": 15}, "measured": ["Measured: band gap 0.25 eV (arsenopyrite type, ceramic, thermal gap, from resistivity above 500 K, resistivity vs temperature).", "Measured: band gap 0.25 eV (arsenopyrite type, ceramic, thermal gap, from data above 500 K, resistivity versus temperature).", "Measured: density 4.84 g/cm³ (arsenopyrite type, 298 K, X-ray density)."], "notes_on_the_results": {"notes": ["With a gap as narrow as this crystal's, r²SCAN can put the wrong valley lowest, as it does in Ge.", "Through its 3 S, Fe shares an edge with 1 Fe, and corners with 4 Fe (Fe–S–Fe 122 to 125°). That count leaves out P.", "The formation energy is relative to ferromagnetic bcc Fe, black P (measured enthalpies usually start from red P or else from white P, which lies higher) and orthorhombic S₈.", "The crystal lies 37 meV per atom above another structure of this formula, one from our own calculations in space group P2_1/c too but with its atoms arranged differently. That structure has a formation energy of −0.498 eV per atom and 13.2 Å³ per atom, and is listed with 12 atoms in its primitive cell. On its own mesh of k-points, that structure's gap is 1.1 eV in r²SCAN.", "The FeS₂ in the mixture lies 11 meV per atom below its usual form, which is in space group Pa-3 (COD 7700358).", "No moments survive from a start with parallel spins.", "The band gap is indirect, from the zone-boundary point k = (0, 0.5, 0.5) to Γ. The least direct gap lies at a point near k = (0.1, 0.21, −0.02). Here k is in the reciprocal axes of the conventional cell.", "At its size, the gap in r²SCAN is typically 20 to 40% too narrow, by our tests, and can be under half the real one."]}, "run_times": {"relaxation_and_ground_state": ["r²SCAN single point, 3 runs (12 atoms): from 13 s (72 k-points, spin-polarised) to 18 s (256 k-points) on 4 vCPUs (AMD EPYC), summing to 48 s.", "r²SCAN relaxation (12 atoms, 128 k-points, 7 steps): 7 s on 16 vCPUs (AMD EPYC).", "r²SCAN single point with band energies (12 atoms, 150 k-points, bands at 225 k-points): 15 s on 16 vCPUs (AMD EPYC).", "r²SCAN single point with band energies (12 atoms, 150 k-points, bands at 35 k-points): 9 s on 4 vCPUs (AMD EPYC).", "Together these used 9.7 vCPU-minutes."]}}